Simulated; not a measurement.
{"fragment": "Ru(PF2)(PF3)", "formula": "RuP2F5", "face": "Ru(0001)", "about": "Part of a network of reactions for the thermal atomic layer deposition of Ru on itself. The slab was cut from the crystal at rev-vdW-DF2's lattice (a = 2.711, c = 4.276 Å), and is 6.4 Å thick, with its lowest 50% of atoms held. In rev-vdW-DF2's tests of this slab with Cl, CO and an adatom, a finer k-mesh than the energies' moved an energy of adsorption by up to 0.01 eV (0.5%), a wider cell (where the site was the same) by 0.01 eV (0.6%), and more held layers by 0.07 eV (3.3%), where the percentages are of those energies' mean size.", "method": "Plane-wave PAW DFT. rev-vdW-DF2 made the structures and vibrations, from starts that learned potentials proposed, and r²SCAN+rVV10, optB88-vdW and RPBE are single points on those structures. optB88-vdW is close kin to rev-vdW-DF2, so their agreement shows little, and RPBE has no dispersion, so it binds large fragments too weakly. A star marks what is adsorbed. Each fragment is alone in its cell on a clean face, where a film that grows is crowded and rough. Energies are electronic, with no zero-point energy unless they say so. The slab is Ru64, with its lowest 32 atoms held, in a cell of 1.02 nm² by 25 Å, with a dipole correction. Its k-mesh is 2×2 shifted for structures and 3×3 shifted for energies, which are extrapolated from a Gaussian smearing of 0.2 eV. Each energy had a search for lower electronic states. rev-vdW-DF2's also tested for a magnet, and the other methods have spin only where it found one. Free molecules and solids were relaxed in rev-vdW-DF2 too, in cells and meshes of their own, and each method has one cutoff for them and the slab. Atoms count as bonded within 1.22 times the sum of their covalent radii plus 0.1 Å, and hollows of different stacking aren't told apart. Wavenumbers are with the slab held still, so by the reduced mass the stretch of a bond to one of its atoms is too low, by up to about half where that atom is much the lighter.", "search": "The learned potential PET-MAD relaxed 112 starts, which were made by docking it at random sites. It then tried 96 changes to the lowest. Another learned potential relaxed 144 more starts. DFT relaxed 6 of the proposed structures.", "known_errors": ["Against 9 binding energies of H, O and small molecules on Ru, Rh and Ir, derived from measurements, the mean absolute error was 0.33 eV (29% of the mean size) in rev-vdW-DF2, 0.49 (43%) in r²SCAN+rVV10, 0.33 (29%) in optB88-vdW and 0.29 (25%) in RPBE. In rev-vdW-DF2, all of them were too strong. RPBE's error is mostly that of NH₃ and two alkanes, which it binds too weakly or not at all. In rev-vdW-DF2, 7 differences between them of over 0.2 eV (0.61 on average) were 25% off, and 100% had the right sign. So rev-vdW-DF2 missed our pass mark (0.2 eV and 25%, with differences under 50% off and 85% right in sign). Trends between faces are barely tested. No measured case had a halogen, a precursor or a large ligand, or was on Mo or a compound.", "In all 26 whole reactions that were checked against tabulated enthalpies (of metal halides, carbonyls and RuO₄), all four methods put the way from the gaseous precursor to the film too far uphill, by a mean 1.6 to 1.9 eV a molecule (47% to 57% of the mean size). Their spread doesn't show this error, and how it's shared among the steps is unknown.", "A random 75 early fragments were searched again, about three times as hard and from another seed. In rev-vdW-DF2 that found a state over 0.1 eV lower (3% of a mean formation energy) in 6 of them, by at most 0.8 eV. The larger ones among them had had about 50 to 65 starts on PET-MAD, where later ones have 112."], "first_starts_that_became_something_else_on_PET-MAD": {"Ru(PF2)2F*": 21, "Ru(PF2)2* + F*": 12, "Ru(PF2)(PF)F* + F*": 3, "Ru(PF2)* + PF2* + F*": 1, "others": 2}, "formation_energy_eV": {"reaction": "Ru(solid) + 5 HF(g) + 2 PH3(g) → Ru(PF2)(PF3)* + 5.5 H2(g)", "rev-vdW-DF2": -4.63, "r²SCAN+rVV10": -5.42, "optB88-vdW": -4.87, "RPBE": -2.88, "range": "2.54 eV, 57% of their mean size (0.79 eV without RPBE)", "signs": "agree"}, "in_rev-vdW-DF2": {"bonded": "Ru to 4 Ru; P to 1 Ru (×2)", "bonds_to_the_slab_Å": {"Ru1–Ru(s)": [2.4, 2.4, 2.79, 3.1], "P3–Ru(s)": [2.17], "P7–Ru(s)": [2.22]}, "own_bonds_Å": {"F2–P3": 1.58, "Ru1–F4": 2.32, "P3–F4": 1.68, "P3–F5": 1.58, "Ru1–P7": 2.21, "F6–P7": 1.6, "P7–F8": 1.6}, "bader_charge_e": -0.13, "bader_charges_e": {"Ru1": 0.15, "F2": -0.8, "P3": 2.17, "F4": -0.78, "F5": -0.8, "F6": -0.8, "P7": 1.52, "F8": -0.8}, "work_function_eV": {"clean": 5.3, "with_it": 5.35}, "d_band_centre_of_the_bonded_atoms_when_clean_eV": -1.46, "largest_move_of_a_slab_atom_Å": 0.21, "wavenumbers_cm-1": "20 36 44 65 86 102 144 156 182 188 196 200 228 249 333 350 366 411 486 589 764 786 804 811", "poses_and_their_eV_above_it_on_the_structures_mesh": [["Ru to 4 Ru; P to 1 Ru (×2)", 0.0], ["Ru to 3 Ru; P to 1 Ru; P to 3 Ru", 0.02], ["Ru to 3 Ru; P to 1 Ru; P to 2 Ru", 0.02], ["Ru to 3 Ru; P to 1 Ru; P to 3 Ru", 0.18], ["Ru to 3 Ru; P to 3 Ru", 0.26], ["Ru to 3 Ru; P to 1 Ru", 0.32]], "structure_Å": "Ru1 0.00 0.00 1.88; F2 3.82 0.81 3.08; P3 2.60 1.50 2.34; F4 1.48 0.89 3.44; F5 2.69 2.89 3.08; F6 -1.86 -2.42 3.19; P7 -1.88 -1.08 2.33; F8 -3.04 -0.37 3.17; Ru(s) 2.25 1.31 0.21; Ru(s) -1.86 -1.07 0.10; Ru(s) 0.99 -1.16 0.03; Ru(s) -0.51 1.44 0.03"}, "run_times": ["a search for a fragment's poses with the learned potential PET-MAD (72 atoms): 690 s on 16 vCPUs (AMD EPYC).", "relaxations with a learned potential, and not DFT (72 atoms): 30 s on one shared H100.", "rev-vdW-DF2 relaxation of a slab, 7 runs (64 to 72 atoms): 29 to 388 s each on 16 vCPUs (AMD EPYC, Intel Xeon).", "rev-vdW-DF2 single point on a slab, with a search for lower electronic states, 4 runs (64 to 72 atoms): 18 to 368 s each on 16 vCPUs (AMD EPYC, Intel Xeon).", "r²SCAN+rVV10 single point on a slab, with a search for lower electronic states, 2 runs (64 to 72 atoms): 115 to 176 s each on 16 vCPUs (AMD EPYC).", "optB88-vdW single point on a slab, with a search for lower electronic states, 2 runs (64 to 72 atoms): 35 to 93 s each on 16 vCPUs (AMD EPYC).", "RPBE single point on a slab, with a search for lower electronic states, 2 runs (64 to 72 atoms): 31 to 66 s each on 16 vCPUs (AMD EPYC).", "rev-vdW-DF2 force constants of an adsorbate by finite differences in the DFT code, 2 runs (72 atoms): 427 to 444 s each on 16 vCPUs (AMD EPYC)."]}